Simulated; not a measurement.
{"title": "Selective deposition: binding and first reactions of Ru(PhEt)(Et-chd) [(1-ethyl-1,4-cyclohexadiene)(ethylbenzene)ruthenium] on a disordered RuO₂ layer on Ru(0001), with 3.8 OH per nm² (a model of ruthenium's native oxide)", "notation": "A star marks what is bound to the surface. ·H marks a molecule or ligand that has taken up a hydrogen. PhEt is ethylbenzene and Et-chd is 1-ethyl-1,4-cyclohexadiene.", "series": [{"series": "Selective deposition: Ru(PhEt)(Et-chd) [(1-ethyl-1,4-cyclohexadiene)(ethylbenzene)ruthenium] on each surface", "what_changes": "the surface"}, {"series": "Selective deposition: each precursor on a disordered RuO₂ layer on Ru(0001), with 3.8 OH per nm² (a model of ruthenium's native oxide)", "what_changes": "the precursor"}], "method": {"slab": "The slab has 3 atomic layers of the metal, of which the lowest is held at the bulk's places, under 16 formula units of RuO₂ that a learned potential cooled from 1400 K. r²SCAN+rVV10 chose the places of three split water molecules, and then relaxed shaken forms and the potential's annealed ones, until 60 further shakes gained under 0.02 eV. For this record DFT relaxed all but the 25 held atoms of the slab's 132 (Ru₉₁H₆O₃₅), in a periodic cell of 13.49 by 13.49 Å at 120° (1.57 nm²) that is 32.5 Å high.", "dft": "Plane-wave PAW DFT, with a cutoff of 540 eV (around which the plane waves fade out), the single k-point (0.25, 0.25), Gaussian smearing of 0.2 eV and a dipole correction. Each gas is one molecule in a box, at the same cutoff. Structures were converged on r²SCAN+rVV10's own forces, to 0.03 eV/Å unless a doubt says otherwise, by our optimiser, in which a learned potential only chooses the next point. Each energy is then a single point with a search for lower electronic states, magnetic ones included. The values in optB88-vdW, rev-vdW-DF2 and RPBE are such single points on r²SCAN+rVV10's structures, and not those methods' own minima or saddles. RPBE has no dispersion term, so can put a state that dispersion binds, as it does a large adsorbed molecule, far too high.", "search_for_poses": "Poses of the whole molecule were proposed by the learned potential PET-MAD-S 1.6.0, the learned potential PET-OMat-S 1.0.0 and another learned potential, from 320 starts and by brief heating. DFT relaxed 7 of the lowest. The bound state is the lowest that stayed whole, of those and of the reactions' own starts, and a lower one may exist.", "search_for_reactions": "The sorts of reaction were chosen by rule, from the molecule's groups and the face's sites. Each was searched with the potential PET-MAD (PET-MAD-S 1.6, learned from r²SCAN without spin), with D3(BJ) added, from many docked starts at a few sites of each kind and from the lowest poses, by climbing from half-made bonds and by driving them. DFT followed the likeliest paths of the likeliest sorts, going by their tops and by how firmly their products are held. A product is its own path's, and a lower one may lie at another site. A saddle has a negative curvature in DFT, and was followed down on both sides. No barrier was searched for between the gas, the bound state and a path's own start. A lower path, or another reaction altogether, may exist.", "warnings": "The optimiser's points go through the program's interface for dynamics, which can warn of a trajectory's energy whenever the search jumps to an unrelated structure. A real change of electronic state at a given structure shows against its single point, and is then listed as a doubt.", "states": "All of these are r²SCAN+rVV10's, unless a key names another method. An atom's number is its place in the cell, and a bonded neighbour is any atom within about 1.3 times the sum of the covalent radii, which at a saddle can be a mere contact. Energies count from the surface before the step, with any arriving gas far away. An imaginary wavenumber is from DFT's curvature along a direction that the optimiser's model gave, so its size is a lower limit. Atoms' moments are Hirshfeld's. Where a molecule has no bound empty level, its LUMO is a state of its box. A d band's centre is taken from 10 eV below the Fermi level to 5 eV above. The dipole is the whole cell's, and is positive where its positive end is on top. Lists of vibrations hold the other atoms still, and so can give a smaller imaginary one. Positions are those of the molecule and the atoms that hold it, with the vacuum along +z."}, "known_errors": ["This method's transition states missed our check against measurements: r²SCAN+rVV10 put 18 of 19, mostly of small molecules on silicon and metals, lower against the gas than experiments do, and was off by 0.38 eV on average (76% of their mean size, or 3.7 decades in a rate at 250 °C), and rev-vdW-DF2 by 0.30 eV (59%). A second check judged r²SCAN+rVV10's mean errors by pass marks that we fixed beforehand. Its measurements are mostly of small molecules, and its desorptions mostly of weakly bound ones, near 200 K. The 55 free-energy barriers to desorption from metals were 22% off, mostly too high, which passes, but is no better than guessing one value for all (rev-vdW-DF2 was 30% off, mostly too low, and misses). Without Au and Ag r²SCAN+rVV10's error is 32%, which would miss. The 31 on bare oxides and graphite were 18% off, which passes (rev-vdW-DF2 was 29% off, and misses). The 20 prefactors of desorption were 1.5 decades off, mostly too high, which only just passes, but is no better than guessing one value for all. The 16 free-energy barriers to a first reaction on metals were 26% off, mostly too low, which misses (rev-vdW-DF2 was 26% off, mostly too low, and misses). The 14 free-energy barriers to a layer's decomposition on metals were 51% off, mostly too high, which misses, and is no better than guessing one value for all (rev-vdW-DF2 was 50% off, and misses). The worst was four times too high, in a perfect layer that left its fragments no free site, and 3 more layers gave no value. The 10 chances that a precursor reacts at a collision were 4.2 decades off, too high in 8, which misses, and is no better than guessing one value for all (rev-vdW-DF2 was 4.0 decades off, too high in 8, and misses). About half of those references are our estimates from the dose that saturates a face, whereas the calculation is for its best site. The 12 chances that H₂ or CH₄ reacts at a collision with a metal were 1.6 decades off, too high in 12, which passes (rev-vdW-DF2 was 1.0 decades off, too high in 10, and passes). The 43 full layers' densities were 27% off, which misses. On metals the outcome was right for 42 of 43 molecules that react on heating, and 18 of 27 that leave whole, which misses. Another 5 of its slowest cases hadn't ended. No rate was checked for a precursor of Mo, Ru or Hf, on a native oxide, or for any precursor on a layer.", "In r²SCAN+rVV10, 39 bound states moved by 0.02 eV on average (1% of the binding), and by 0.2 eV at most. The tops of 34 fastest reactions moved by 0.11 eV (11% of the barrier): four were lower by 0.1 to 0.5 eV, and three were higher, the worst by 0.8 and 1.2 eV. Once a slower reaction's top fell by 0.5 eV, which made it the fastest. Both searches share their potentials and their rules for sites, so they can miss the same path.", "Outside the rates, energies are electronic ones, extrapolated to no smearing, with no zero-point, thermal or entropy terms and no spin–orbit coupling. They hold for this slab and coverage, and the slab's size wasn't varied for this case.", "The face is one ideal slab, without steps, defects or impurities other than any that its description names, and it carries one such molecule in each cell.", "These are calculated steps on ideal slabs, and no forecast of whether or where a film grows, even where the methods agree. A rule that we built on such steps called 22 of 50 published cases of selective deposition rightly (44%), where always saying “no selectivity” gets 25."], "doubts": ["Some of these results are doubtful; see the notes after them."], "binding": {"value": {"quantity": "adsorption energy, which is negative where it binds. With its sign turned it's the barrier to desorption, if none lies in the way of adsorption", "eV": {"r²SCAN+rVV10": -2.04, "optB88-vdW": -2.09, "rev-vdW-DF2": -1.58, "RPBE": 0.7}, "agreement": "The slab's 3 methods with dispersion agree on the sign, and span 0.51 eV, or 25% of r²SCAN+rVV10's value. RPBE, without dispersion, has the opposite sign to r²SCAN+rVV10."}, "relaxed_poses_above_the_lowest_in_r²SCAN+rVV10_eV": "0.00, 0.09, 0.17, 0.26, 0.40, 0.50 (it reacted), 0.50. These are the relaxations' own energies, before any search for a lower magnetic state.", "held_by": "1 bond between its Ru and the face's O", "shortest_distances_Å": {"its Ru to the face's O": 2.12}, "its_most_stretched_bond": "Ru–C, by 10%", "states": {"the surface alone": {"bonded_neighbours_Å": {"Ru88": "O120 1.92, O98 1.94, O119 2.02, O92 2.08, O127 2.12, Ru55 2.67, Ru56 2.75, Ru51 2.80", "O127": "H128 0.97, Ru88 2.12, Ru82 2.12"}, "bader_charges_e": {"Ru88": 1.38, "O127": -1.04}, "moments_muB": {"cell": -3.83, "Ru88": -0.72, "O127": -0.02}, "work_function_eV": 5.54, "d_band_centres_from_the_fermi_level_eV": {"Ru88": -1.61}, "cell's_moment_by_method_muB": {"r²SCAN+rVV10": 3.8, "rev-vdW-DF2": 0.0, "optB88-vdW": 0.0, "RPBE": 0.4}, "dipole_e_Å": -0.24}, "the free molecule": {"bonded_neighbours_Å": {"Ru133": "10 C at 2.15 to 2.27", "H167": "C156 1.09"}, "bader_charges_e": {"Ru133": 0.64, "H167": -0.02}, "homo_lumo_gap_eV": {"r²SCAN+rVV10": 3.07}}, "the bound molecule": {"bonded_neighbours_Å": {"Ru88": "O120 1.94, O98 1.98, O119 1.99, O92 2.03, Ru55 2.50, Ru56 2.68, Ru51 2.69", "O127": "H128 0.98, Ru82 2.11, Ru133 2.12", "Ru133": "O127 2.12, 10 C at 2.21 to 2.37", "H167": "C156 1.09"}, "bader_charges_e": {"Ru88": 1.13, "O127": -1.1, "Ru133": 0.94, "H167": 0.04, "sum over the atoms from the gas": 1.48}, "moments_muB": {"cell": -2.74, "Ru88": -0.61, "O127": 0.0, "Ru133": -0.01, "H167": 0.0}, "work_function_eV": 2.98, "dipole_e_Å": 2.0}}, "vibrations": {"method": "r²SCAN+rVV10, harmonic, with imaginary wavenumbers written as negative", "moving_atoms": "C16H23O2Ru", "zero_point_energy_less_the_reactants_eV": 0.1, "wavenumbers_per_cm": [3488, 3205, 3194, 3186, 3183, 3181, 3169, 3145, 3143, 3126, 3117, 3115, 3101, 3097, 3071, 3066, 3057, 3020, 3020, 3004, 2994, 2982, 2966, 1571, 1547, 1535, 1517, 1494, 1493, 1491, 1477, 1474, 1471, 1469, 1458, 1435, 1432, 1410, 1399, 1398, 1386, 1368, 1347, 1325, 1315, 1313, 1280, 1279, 1264, 1216, 1210, 1185, 1170, 1168, 1162, 1158, 1146, 1102, 1097, 1081, 1060, 1039, 1031, 1027, 1018, 1014, 1007, 996, 989, 983, 971, 965, 960, 948, 919, 917, 879, 853, 823, 811, 808, 777, 767, 704, 652, 619, 613, 598, 564, 561, 547, 492, 485, 469, 466, 454, 428, 394, 384, 371, 358, 341, 317, 296, 291, 271, 252, 245, 237, 234, 223, 212, 183, 180, 169, 138, 117, 107, 98, 83, 74, 59, 40, 33, 30, 23]}, "positions_Å": "Ru51 -5.44 12.50 10.17; Ru55 -4.06 10.11 10.02; Ru56 -2.69 12.54 10.11; Ru82 -0.53 10.50 12.86; Ru88 -3.99 11.40 12.16; O92 -2.39 10.16 12.09; O98 -5.53 12.65 12.17; O119 -5.45 10.26 12.89; O120 -2.71 12.85 12.02; O127 -1.47 11.61 14.38; H128 -1.30 12.56 14.20; Ru133 -1.84 11.34 16.45; C134 -0.11 14.45 17.93; C135 0.78 13.22 17.72; C136 0.06 11.91 17.57; C137 0.41 11.02 16.55; C138 -0.20 9.75 16.38; C139 -1.21 9.35 17.26; C140 -1.58 10.21 18.33; C141 -0.96 11.47 18.47; H142 -0.76 14.61 17.07; H143 -0.72 14.37 18.83; H144 0.51 15.34 18.03; H145 1.47 13.12 18.56; H146 1.39 13.37 16.82; H147 1.12 11.34 15.79; H148 0.06 9.14 15.53; H149 -1.72 8.41 17.10; H150 -2.37 9.92 19.02; H151 -1.29 12.13 19.27; C152 -6.02 9.17 16.86; C153 -4.50 9.32 17.00; C154 -4.13 10.73 16.69; C155 -3.88 11.13 15.40; C156 -3.98 12.59 15.05; C157 -3.08 13.23 16.07; C158 -3.28 12.84 17.38; C159 -4.39 11.86 17.67; H160 -6.31 8.13 17.02; H161 -6.55 9.80 17.58; H162 -6.34 9.44 15.85; H163 -4.02 8.64 16.28; H164 -4.19 9.03 18.01; H165 -3.81 10.37 14.63; H166 -5.02 12.95 15.10; H167 -3.62 12.81 14.05; H168 -2.47 14.09 15.80; H169 -2.82 13.39 18.19; H170 -4.36 11.50 18.70; H171 -5.38 12.30 17.50"}, "notes_on_the_binding": ["In optB88-vdW the atoms' moments differ much from r²SCAN+rVV10's in the surface alone and the bound molecule.", "In rev-vdW-DF2 the atoms' moments differ much from r²SCAN+rVV10's in the surface alone and the bound molecule.", "In RPBE the atoms' moments differ much from r²SCAN+rVV10's in the surface alone and the bound molecule."], "reactions": [{"sort": "scission of its Ru–Et-chd bond", "equation": "Ru(PhEt)(Et-chd) → Ru(PhEt)* + Et-chd*", "reacting_bonds": {"where_the_path's_search_began": "with the molecule's Ru brought to a Ru atom bonded to four O and one Ru, and its C to a Ru atom bonded to four O and two Ru", "bonds_to_break": ["Ru133–C154", "Ru133–C155", "Ru133–C157", "Ru133–C158"], "pairs_that_the_search_drew_together": ["Ru133–Ru85", "C157–Ru109"]}, "outcome": "Two saddles were found on the path. DFT relaxed another start to a lower form of the product than the path's end, and that gives the reaction energy. No way to it was joined.", "doubts": ["Some of these results are doubtful; see the notes after them."], "values": [{"quantity": "barrier, from the bound molecule to the highest saddle", "eV": {"r²SCAN+rVV10": 0.57, "optB88-vdW": 0.66, "rev-vdW-DF2": 0.69, "RPBE": 1.11}, "agreement": "The slab's 3 methods with dispersion span 0.12 eV, or 21% of r²SCAN+rVV10's value."}, {"quantity": "energy of the highest saddle, from the reactants apart", "eV": {"r²SCAN+rVV10": -1.47, "optB88-vdW": -1.43, "rev-vdW-DF2": -0.89, "RPBE": 1.81}, "agreement": "The slab's 3 methods with dispersion agree on the sign, and span 0.58 eV, or 39% of r²SCAN+rVV10's value. RPBE, without dispersion, has the opposite sign to r²SCAN+rVV10."}, {"quantity": "reaction energy with all the products on the surface, from the reactants apart", "eV": {"r²SCAN+rVV10": -3.33, "optB88-vdW": -3.22, "rev-vdW-DF2": -2.63, "RPBE": -0.62}, "agreement": "The slab's 3 methods with dispersion agree on the sign, and span 0.70 eV, or 21% of r²SCAN+rVV10's value. RPBE, without dispersion, has the same sign as r²SCAN+rVV10."}], "notes": ["Where two minima follow each other on the path, the saddle between them wasn't located. They can differ in conformation or in bonding.", "In optB88-vdW the atoms' moments differ much from r²SCAN+rVV10's in the surface before the step, the path's start, saddle 1, intermediate 1, saddle 2, the path's end and the products together on the surface.", "In rev-vdW-DF2 the atoms' moments differ much from r²SCAN+rVV10's in the surface before the step, the path's start, saddle 1, intermediate 1, saddle 2, the path's end and the products together on the surface.", "In RPBE the atoms' moments differ much from r²SCAN+rVV10's in the surface before the step, the path's start, saddle 1, intermediate 1, saddle 2, the path's end and the products together on the surface."], "states": [{"state": "the path's start", "is": "a minimum", "energy_eV": -1.48, "lengths_Å": {"Ru133–C154": 2.43, "Ru133–C155": 2.3, "Ru133–C157": 2.25, "Ru133–C158": 2.27, "Ru133–Ru85": 5.06, "C157–Ru109": 5.95}, "bonded_neighbours_Å": {"Ru85": "O99 1.96, O102 1.98, O92 2.04, O84 2.11, Ru54 2.59", "Ru109": "O114 1.90, O119 1.96, O78 2.02, O84 2.09, Ru75 2.54, Ru74 2.76, Ru69 2.78", "Ru133": "O116 2.22, 10 C at 2.22 to 2.43", "C154": "C155 1.38, C153 1.49, C159 1.51, Ru133 2.43", "C155": "H165 1.08, C154 1.38, C156 1.51, Ru133 2.30", "C157": "H168 1.08, C158 1.38, C156 1.51, Ru133 2.25", "C158": "H169 1.08, C157 1.38, C159 1.50, Ru133 2.27"}, "bader_charges_e": {"Ru85": 1.03, "Ru109": 1.13, "Ru133": 0.93, "C154": -0.06, "C155": -0.11, "C157": -0.1, "C158": -0.08, "sum over the atoms from the gas": 1.42}, "moments_muB": {"cell": -4.54, "Ru85": -0.05, "Ru109": 0.06, "Ru133": 0.01, "C154": 0.0, "C155": 0.0, "C157": 0.0, "C158": 0.0}, "work_function_eV": 3.08, "dipole_e_Å": 1.91, "other_bonds_since_the_reactants": "O108–Ru121 and O116–Ru133 formed, and O87–Ru121 parted"}, {"state": "saddle 1", "is": "a saddle", "energy_eV": -1.47, "lengths_Å": {"Ru133–C154": 2.68, "Ru133–C155": 2.53, "Ru133–C157": 2.27, "Ru133–C158": 2.3, "Ru133–Ru85": 5.04, "C157–Ru109": 5.9}, "imaginary_wavenumber_per_cm": 59, "bonded_neighbours_Å": {"Ru85": "O99 1.96, O102 1.98, O92 2.04, O84 2.11, Ru54 2.59", "Ru109": "O114 1.90, O119 1.96, O78 2.02, O84 2.09, Ru75 2.54, Ru74 2.76, Ru69 2.78", "Ru133": "O116 2.15, 9 C at 2.17 to 2.53", "C154": "C155 1.36, C153 1.49, C159 1.50", "C155": "H165 1.08, C154 1.36, C156 1.51, Ru133 2.53", "C157": "H168 1.08, C158 1.38, C156 1.50, Ru133 2.27", "C158": "H169 1.08, C157 1.38, C159 1.50, Ru133 2.30"}, "bader_charges_e": {"Ru85": 1.03, "Ru109": 1.13, "Ru133": 0.96, "C154": -0.05, "C155": -0.1, "C157": -0.1, "C158": -0.08, "sum over the atoms from the gas": 1.43}, "moments_muB": {"cell": -4.52, "Ru85": -0.05, "Ru109": 0.06, "Ru133": 0.01, "C154": 0.0, "C155": 0.0, "C157": 0.0, "C158": 0.0}, "work_function_eV": 3.13, "dipole_e_Å": 1.87, "other_bonds_since_the_reactants": "O108–Ru121 and O116–Ru133 formed, and O87–Ru121 parted"}, {"state": "intermediate 1", "is": "a minimum", "energy_eV": -2.3, "lengths_Å": {"Ru133–C154": 3.92, "Ru133–C155": 3.88, "Ru133–C157": 2.24, "Ru133–C158": 2.22, "Ru133–Ru85": 4.53, "C157–Ru109": 3.93}, "bonded_neighbours_Å": {"Ru85": "O99 1.96, O102 1.97, O92 2.04, O84 2.12, Ru54 2.57", "Ru109": "O114 1.91, O119 1.96, O78 2.02, O84 2.10, Ru75 2.54, Ru74 2.76, Ru69 2.80", "Ru133": "O116 1.95, 8 C at 2.17 to 2.25", "C154": "C155 1.34, C159 1.50, C153 1.50", "C155": "H165 1.09, C154 1.34, C156 1.50", "C157": "H168 1.09, C158 1.39, C156 1.50, Ru133 2.24", "C158": "H169 1.09, C157 1.39, C159 1.50, Ru133 2.22"}, "bader_charges_e": {"Ru85": 1.03, "Ru109": 1.13, "Ru133": 0.95, "C154": -0.04, "C155": -0.05, "C157": -0.13, "C158": -0.13, "sum over the atoms from the gas": 1.09}, "moments_muB": {"cell": -4.41, "Ru85": -0.04, "Ru109": 0.03, "Ru133": 0.29, "C154": 0.0, "C155": 0.0, "C157": 0.01, "C158": 0.03}, "work_function_eV": 3.98, "dipole_e_Å": 1.12, "other_bonds_since_the_reactants": "O108–Ru121 and O116–Ru133 formed, and O87–Ru121 parted"}, {"state": "intermediate 2", "is": "a minimum", "energy_eV": -2.12, "lengths_Å": {"Ru133–C154": 3.88, "Ru133–C155": 3.9, "Ru133–C157": 2.3, "Ru133–C158": 2.22, "Ru133–Ru85": 4.31, "C157–Ru109": 3.92}, "other_bonds_since_the_reactants": "O108–Ru121 and O116–Ru133 formed, and O87–Ru121 parted"}, {"state": "saddle 2", "is": "a saddle", "energy_eV": -1.84, "lengths_Å": {"Ru133–C154": 4.58, "Ru133–C155": 4.73, "Ru133–C157": 3.22, "Ru133–C158": 2.96, "Ru133–Ru85": 3.9, "C157–Ru109": 3.94}, "imaginary_wavenumber_per_cm": 48, "bonded_neighbours_Å": {"Ru85": "O99 1.97, O102 2.01, O92 2.03, O84 2.11, Ru54 2.60", "Ru109": "O114 1.91, O119 1.95, O78 2.02, O84 2.10, Ru75 2.53, Ru74 2.76, Ru69 2.80", "Ru133": "O116 2.02, O102 2.28, C138 2.12, C139 2.13, C140 2.16, C137 2.16, C141 2.18, C136 2.23", "C154": "C155 1.34, C159 1.50, C153 1.50", "C155": "H165 1.09, C154 1.34, C156 1.50", "C157": "H168 1.09, C158 1.34, C156 1.49", "C158": "H169 1.09, C157 1.34, C159 1.49"}, "bader_charges_e": {"Ru85": 1.0, "Ru109": 1.14, "Ru133": 1.05, "C154": -0.04, "C155": -0.05, "C157": -0.02, "C158": -0.06, "sum over the atoms from the gas": 1.32}, "moments_muB": {"cell": -4.61, "Ru85": -0.06, "Ru109": 0.06, "Ru133": 0.0, "C154": 0.0, "C155": 0.0, "C157": 0.0, "C158": 0.0}, "work_function_eV": 4.02, "dipole_e_Å": 1.09, "other_bonds_since_the_reactants": "O102–Ru133, O108–Ru121 and O116–Ru133 formed, and O87–Ru121 parted"}, {"state": "the path's end", "is": "a minimum", "energy_eV": -1.91, "lengths_Å": {"Ru133–C154": 5.18, "Ru133–C155": 5.26, "Ru133–C157": 3.74, "Ru133–C158": 3.6, "Ru133–Ru85": 3.88, "C157–Ru109": 4.11}, "bonded_neighbours_Å": {"Ru85": "O99 1.97, O102 2.01, O92 2.03, O84 2.11, Ru54 2.61", "Ru109": "O114 1.91, O119 1.95, O78 2.02, O84 2.11, Ru75 2.53, Ru74 2.76, Ru69 2.81", "Ru133": "O116 2.04, O102 2.18, C138 2.12, C139 2.14, C140 2.16, C141 2.18, C137 2.18, C136 2.22", "C154": "C155 1.34, C153 1.50, C159 1.50", "C155": "H165 1.09, C154 1.34, C156 1.50", "C157": "H168 1.09, C158 1.33, C156 1.50", "C158": "H169 1.09, C157 1.33, C159 1.49"}, "bader_charges_e": {"Ru85": 1.01, "Ru109": 1.15, "Ru133": 1.03, "C154": -0.04, "C155": -0.05, "C157": -0.03, "C158": -0.03, "sum over the atoms from the gas": 1.19}, "moments_muB": {"cell": -4.86, "Ru85": -0.09, "Ru109": 0.06, "Ru133": -0.02, "C154": 0.0, "C155": 0.0, "C157": 0.0, "C158": 0.0}, "work_function_eV": 4.27, "dipole_e_Å": 0.87, "other_bonds_since_the_reactants": "O102–Ru133, O108–Ru121 and O116–Ru133 formed, and O87–Ru121 parted"}, {"state": "the products together on the surface", "bonded_neighbours_Å": {"Ru85": "O99 1.95, O102 1.97, O92 2.04, O84 2.12, Ru54 2.58", "Ru109": "O114 1.91, O119 1.95, O78 2.02, O84 2.09, Ru75 2.54, Ru74 2.77, Ru69 2.79", "Ru133": "O124 2.06, O116 2.11, O108 2.16, C140 2.13, C141 2.14, C139 2.16, C138 2.19, C137 2.20, C136 2.21", "C154": "C155 1.33, C153 1.50, C159 1.50", "C155": "H165 1.09, C154 1.33, C156 1.50", "C157": "H168 1.09, C158 1.33, C156 1.50", "C158": "H169 1.09, C157 1.33, C159 1.50"}, "bader_charges_e": {"Ru85": 1.04, "Ru109": 1.14, "Ru133": 1.19, "C154": -0.02, "C155": -0.04, "C157": -0.07, "C158": -0.07}, "moments_muB": {"cell": -4.15, "Ru85": -0.06, "Ru109": 0.06, "Ru133": -0.01, "C154": 0.0, "C155": 0.0, "C157": 0.0, "C158": 0.0}, "work_function_eV": 4.2, "dipole_e_Å": 0.93}], "vibrations_at_its_top": {"method": "r²SCAN+rVV10, harmonic, with imaginary wavenumbers written as negative", "moving_atoms": "C16H23O3Ru", "zero_point_energy_less_the_reactants_eV": 0.11, "wavenumbers_per_cm": [3507, 3249, 3209, 3196, 3195, 3179, 3166, 3158, 3154, 3137, 3135, 3110, 3097, 3094, 3077, 3071, 3066, 3050, 3018, 3012, 2985, 2968, 2952, 1612, 1558, 1542, 1526, 1500, 1491, 1485, 1483, 1481, 1475, 1462, 1458, 1434, 1430, 1423, 1397, 1391, 1381, 1360, 1360, 1324, 1320, 1306, 1288, 1276, 1252, 1214, 1211, 1183, 1171, 1163, 1160, 1154, 1101, 1099, 1083, 1058, 1040, 1033, 1026, 1022, 1018, 1011, 990, 989, 982, 968, 967, 951, 947, 933, 918, 904, 888, 853, 845, 841, 807, 803, 784, 767, 727, 650, 619, 605, 596, 563, 553, 550, 496, 493, 467, 456, 435, 430, 406, 400, 385, 381, 377, 363, 341, 335, 333, 293, 281, 257, 255, 242, 234, 215, 206, 199, 184, 151, 138, 133, 114, 105, 98, 94, 78, 64, 50, 43, -85]}, "positions_Å": {"saddle 1": "Ru54 -2.69 7.72 10.09; Ru69 -8.07 7.71 10.18; Ru74 -5.32 7.78 10.15; Ru75 -6.67 10.25 10.05; O78 -8.40 10.02 12.22; O84 -5.07 7.63 12.21; Ru85 -3.03 7.96 12.65; O92 -2.78 9.81 11.85; O99 -1.46 8.64 13.61; O102 -3.42 6.41 13.83; Ru109 -6.68 8.96 12.24; O114 -7.86 7.47 12.14; O119 -5.40 10.29 12.89; Ru133 -5.63 6.54 16.72; C134 -1.81 7.41 16.74; C135 -2.13 5.93 16.85; C136 -3.56 5.58 17.14; C137 -4.27 4.76 16.25; C138 -5.60 4.32 16.51; C139 -6.23 4.70 17.71; C140 -5.50 5.48 18.66; C141 -4.22 5.95 18.36; H142 -2.37 7.85 15.92; H143 -2.04 7.95 17.67; H144 -0.75 7.55 16.52; H145 -1.53 5.47 17.64; H146 -1.84 5.45 15.91; H147 -3.80 4.53 15.31; H148 -6.13 3.77 15.76; H149 -7.26 4.42 17.88; H150 -5.98 5.77 19.59; H151 -3.71 6.60 19.06; C152 -4.58 11.43 15.95; C153 -4.29 9.93 15.78; C154 -5.34 9.20 16.54; C155 -5.10 8.76 17.81; C156 -6.25 8.50 18.75; C157 -7.19 7.63 17.96; C158 -7.43 7.97 16.65; C159 -6.76 9.18 16.07; H160 -4.61 11.70 17.01; H161 -3.78 12.01 15.48; H162 -5.52 11.72 15.48; H163 -3.30 9.70 16.17; H164 -4.32 9.67 14.72; H165 -4.10 8.83 18.21; H166 -6.74 9.45 19.05; H167 -5.92 8.02 19.67; H168 -7.83 6.92 18.46; H169 -8.23 7.51 16.09; H170 -6.81 9.16 14.98; H171 -7.28 10.10 16.38", "the products together on the surface": "Ru54 -2.69 7.72 10.09; Ru69 -8.06 7.70 10.16; Ru74 -5.32 7.78 10.14; Ru75 -6.66 10.24 10.06; O78 -8.42 10.00 12.22; O84 -5.07 7.63 12.20; Ru85 -3.02 7.96 12.63; O92 -2.76 9.82 11.84; O99 -1.45 8.63 13.59; O102 -3.43 6.43 13.79; Ru109 -6.69 8.95 12.24; O114 -7.86 7.45 12.11; O119 -5.41 10.26 12.91; Ru133 -5.91 4.93 15.81; C134 -2.11 6.89 16.66; C135 -3.60 7.14 16.86; C136 -4.43 5.92 17.13; C137 -3.99 4.61 16.84; C138 -4.84 3.48 17.05; C139 -6.15 3.65 17.54; C140 -6.62 4.97 17.82; C141 -5.77 6.08 17.61; H142 -1.60 7.84 16.50; H143 -1.67 6.40 17.53; H144 -1.92 6.28 15.77; H145 -3.75 7.82 17.71; H146 -4.01 7.65 15.99; H147 -3.03 4.46 16.37; H148 -4.51 2.50 16.74; H149 -6.82 2.80 17.61; H150 -7.66 5.13 18.08; H151 -6.17 7.08 17.72; C152 -4.56 12.78 16.20; C153 -5.07 12.05 17.46; C154 -6.33 11.27 17.21; C155 -7.53 11.69 17.63; C156 -8.82 10.99 17.34; C157 -8.66 9.83 16.41; C158 -7.47 9.38 16.01; C159 -6.17 10.00 16.43; H160 -5.29 13.51 15.85; H161 -3.62 13.29 16.41; H162 -4.38 12.08 15.39; H163 -5.25 12.78 18.25; H164 -4.29 11.37 17.82; H165 -7.59 12.62 18.20; H166 -9.53 11.71 16.90; H167 -9.30 10.66 18.27; H168 -9.56 9.34 16.05; H169 -7.41 8.52 15.35; H170 -5.59 9.28 17.03; H171 -5.55 10.17 15.54"}, "notes_on_the_results": {"doubts": ["The single point of intermediate 2 has a force of 0.29 eV/Å, where the run that made its structure had 0.03.", "The single point of saddle 2 has a force of 0.28 eV/Å, where the run that made its structure had 0.02.", "The single point of the path's end has a force of 0.30 eV/Å, where the run that made its structure had 0.01."]}}, {"sort": "loss of its Et-chd to the gas", "equation": "Ru(PhEt)(Et-chd) → Ru(PhEt)* + Et-chd", "reacting_bonds": {"where_the_path's_search_began": "at an O atom bonded to three Ru", "bonds_to_form": ["Ru133–O102"], "bonds_to_break": ["Ru133–C154", "Ru133–C155", "Ru133–C157", "Ru133–C158"]}, "outcome": "Two saddles were found on the path. DFT relaxed another start at this site to a minimum with the by-product still adsorbed, and that gives the products on the surface. No way to it was joined. The by-product was then taken away and the rest relaxed by DFT, with no saddle for its leaving searched for.", "doubts": ["Some of these results are doubtful; see the notes after them."], "values": [{"quantity": "barrier, from the bound molecule to the highest saddle", "eV": {"r²SCAN+rVV10": 0.57, "optB88-vdW": 0.67, "rev-vdW-DF2": 0.69, "RPBE": 1.12}, "agreement": "The slab's 3 methods with dispersion span 0.12 eV, or 21% of r²SCAN+rVV10's value."}, {"quantity": "energy of the highest saddle, from the reactants apart", "eV": {"r²SCAN+rVV10": -1.47, "optB88-vdW": -1.42, "rev-vdW-DF2": -0.89, "RPBE": 1.82}, "agreement": "The slab's 3 methods with dispersion agree on the sign, and span 0.58 eV, or 39% of r²SCAN+rVV10's value. RPBE, without dispersion, has the opposite sign to r²SCAN+rVV10."}, {"quantity": "reaction energy with all the products on the surface, from the reactants apart", "eV": {"r²SCAN+rVV10": -3.33, "optB88-vdW": -3.22, "rev-vdW-DF2": -2.63, "RPBE": -0.62}, "agreement": "The slab's 3 methods with dispersion agree on the sign, and span 0.70 eV, or 21% of r²SCAN+rVV10's value. RPBE, without dispersion, has the same sign as r²SCAN+rVV10."}, {"quantity": "reaction energy with the by-product in the gas, from the reactants apart", "eV": {"optB88-vdW": -2.15, "rev-vdW-DF2": -1.83, "RPBE": -1.06}}, {"quantity": "desorption energy of the by-product, which includes the surface's relaxation afterwards, with no barrier searched for", "eV": {"r²SCAN+rVV10": 0.93, "optB88-vdW": 1.07, "rev-vdW-DF2": 0.8, "RPBE": -0.44}, "agreement": "The slab's 3 methods with dispersion agree on the sign, and span 0.27 eV, or 29% of r²SCAN+rVV10's value. RPBE, without dispersion, has the opposite sign to r²SCAN+rVV10."}], "notes": ["Where two minima follow each other on the path, the saddle between them wasn't located. They can differ in conformation or in bonding.", "In optB88-vdW the atoms' moments differ much from r²SCAN+rVV10's in the surface before the step, the path's start, saddle 1, intermediate 1, saddle 2, the path's end, the surface after the step, the products together on the surface and the product without its by-product.", "In rev-vdW-DF2 the atoms' moments differ much from r²SCAN+rVV10's in the surface before the step, the path's start, saddle 1, intermediate 1, saddle 2, the path's end, the surface after the step, the products together on the surface and the product without its by-product.", "In RPBE the atoms' moments differ much from r²SCAN+rVV10's in the surface before the step, the path's start, saddle 1, intermediate 1, saddle 2, the path's end, the surface after the step, the products together on the surface and the product without its by-product."], "states": [{"state": "saddle 1", "is": "a saddle", "energy_eV": -1.47, "lengths_Å": {"Ru133–O102": 3.64, "Ru133–C154": 2.68, "Ru133–C155": 2.53, "Ru133–C157": 2.27, "Ru133–C158": 2.3}, "angles_deg": {"C154–Ru133–O102": 85, "C155–Ru133–O102": 104, "C157–Ru133–O102": 150, "C158–Ru133–O102": 118}, "imaginary_wavenumber_per_cm": 49, "bonded_neighbours_Å": {"O102": "Ru115 1.96, Ru85 1.98, Ru103 2.05", "Ru133": "O116 2.16, 9 C at 2.17 to 2.53", "C154": "C155 1.36, C153 1.49, C159 1.50", "C155": "H165 1.08, C154 1.36, C156 1.51, Ru133 2.53", "C157": "H168 1.08, C158 1.38, C156 1.50, Ru133 2.27", "C158": "H169 1.08, C157 1.38, C159 1.50, Ru133 2.30"}, "bader_charges_e": {"O102": -0.93, "Ru133": 0.96, "C154": -0.05, "C155": -0.1, "C157": -0.1, "C158": -0.09}, "moments_muB": {"cell": -4.52, "O102": 0.0, "Ru133": 0.01, "C154": 0.0, "C155": 0.0, "C157": 0.0, "C158": 0.0}, "work_function_eV": 3.13, "dipole_e_Å": 1.86, "other_bonds_since_the_reactants": "O108–Ru121 and O116–Ru133 formed, and O87–Ru121 parted"}, {"state": "the products together on the surface", "bonded_neighbours_Å": {"O102": "Ru115 1.96, Ru85 1.97, Ru103 2.04", "Ru133": "O124 2.06, O116 2.11, O108 2.16, C140 2.13, C141 2.14, C139 2.16, C138 2.19, C137 2.20, C136 2.21", "C154": "C155 1.33, C153 1.50, C159 1.50", "C155": "H165 1.09, C154 1.33, C156 1.50", "C157": "H168 1.09, C158 1.33, C156 1.50", "C158": "H169 1.09, C157 1.33, C159 1.50"}, "bader_charges_e": {"O102": -0.91, "Ru133": 1.19, "C154": -0.02, "C155": -0.04, "C157": -0.07, "C158": -0.07}, "moments_muB": {"cell": -4.15, "O102": 0.0, "Ru133": -0.01, "C154": 0.0, "C155": 0.0, "C157": 0.0, "C158": 0.0}, "work_function_eV": 4.2, "dipole_e_Å": 0.93}, {"state": "the product without its by-product", "bonded_neighbours_Å": {"O102": "Ru115 1.96, Ru85 1.97, Ru103 2.04", "Ru133": "O124 2.06, O116 2.11, O108 2.16, C140 2.13, C141 2.14, C139 2.17, C138 2.19, C137 2.20, C136 2.20"}, "bader_charges_e": {"O102": -0.91, "Ru133": 1.18}, "moments_muB": {"cell": -4.12, "O102": 0.0, "Ru133": -0.02}, "work_function_eV": 4.16, "dipole_e_Å": 0.97}], "notes_on_the_results": {"doubts": ["Another proposed path, which might be lower, came to nothing in DFT. The path has a hump, at which no saddle was found.", "The single point of saddle 2 has a force of 0.28 eV/Å, where the run that made its structure had 0.03."]}}, {"sort": "scission of its Ru–PhEt bond", "equation": "Ru(PhEt)(Et-chd) → Ru(Et-chd)* + PhEt*", "reacting_bonds": {"where_the_path's_search_began": "with the molecule's Ru brought to an O atom bonded to two Ru, and its C to a Ru atom bonded to four O", "bonds_to_break": ["Ru133–C136", "Ru133–C137", "Ru133–C138", "Ru133–C139", "Ru133–C140", "Ru133–C141"], "pairs_that_the_search_drew_together": ["Ru133–O122", "C138–Ru76"]}, "outcome": "One saddle was found on the path. The product has a lower form, which a learned potential found and DFT relaxed, and the way to it wasn't calculated. The reaction energy is that form's.", "doubts": ["Some of these results are doubtful; see the notes after them."], "values": [{"quantity": "barrier, from the bound molecule to the highest saddle", "eV": {"r²SCAN+rVV10": 0.72, "optB88-vdW": 0.75, "rev-vdW-DF2": 0.87, "RPBE": 0.35}, "agreement": "The slab's 3 methods with dispersion span 0.15 eV, or 21% of r²SCAN+rVV10's value."}, {"quantity": "energy of the highest saddle, from the reactants apart", "eV": {"r²SCAN+rVV10": -1.32, "optB88-vdW": -1.34, "rev-vdW-DF2": -0.71, "RPBE": 1.05}, "agreement": "The slab's 3 methods with dispersion agree on the sign, and span 0.63 eV, or 48% of r²SCAN+rVV10's value. RPBE, without dispersion, has the opposite sign to r²SCAN+rVV10."}, {"quantity": "reaction energy with all the products on the surface, from the reactants apart", "eV": {"r²SCAN+rVV10": -2.11, "optB88-vdW": -2.21, "rev-vdW-DF2": -1.63, "RPBE": 0.59}, "agreement": "The slab's 3 methods with dispersion agree on the sign, and span 0.58 eV, or 27% of r²SCAN+rVV10's value. RPBE, without dispersion, has the opposite sign to r²SCAN+rVV10."}], "notes": ["In optB88-vdW the atoms' moments differ much from r²SCAN+rVV10's in the surface before the step, the path's start, the saddle, the path's end and the settled product.", "In rev-vdW-DF2 the atoms' moments differ much from r²SCAN+rVV10's in the surface before the step, the path's start, the saddle, the path's end and the settled product.", "In RPBE the atoms' moments differ much from r²SCAN+rVV10's in the surface before the step, the path's start, the saddle, the path's end and the settled product."], "states": [{"state": "the saddle", "is": "a saddle", "energy_eV": -1.32, "lengths_Å": {"Ru133–C136": 3.81, "Ru133–C137": 4.36, "Ru133–C138": 4.15, "Ru133–C139": 3.3, "Ru133–C140": 2.52, "Ru133–C141": 2.86, "Ru133–O122": 3.81, "C138–Ru76": 3.66}, "imaginary_wavenumber_per_cm": 36, "bonded_neighbours_Å": {"Ru76": "O122 1.87, O104 1.97, O101 1.98, O95 2.11, Ru65 2.65, Ru64 3.12", "O122": "Ru76 1.87, Ru82 1.89", "Ru133": "C155 2.09, C157 2.10, C154 2.11, C158 2.12, C140 2.52, O127 2.15", "C136": "C137 1.39, C141 1.40, C135 1.51", "C137": "H147 1.09, C138 1.39, C136 1.39", "C138": "H148 1.09, C139 1.39, C137 1.39", "C139": "H149 1.08, C138 1.39, C140 1.40", "C140": "H150 1.09, C139 1.40, C141 1.40, Ru133 2.52", "C141": "H151 1.08, C136 1.40, C140 1.40"}, "bader_charges_e": {"Ru76": 1.17, "O122": -0.84, "Ru133": 0.87, "C136": 0.0, "C137": -0.01, "C138": 0.01, "C139": -0.01, "C140": -0.11, "C141": -0.06, "sum over the atoms from the gas": 0.87}, "moments_muB": {"cell": -2.62, "Ru76": -0.6, "O122": -0.22, "Ru133": 0.86, "C136": 0.0, "C137": 0.02, "C138": -0.01, "C139": 0.02, "C140": 0.01, "C141": 0.01}, "work_function_eV": 4.5, "dipole_e_Å": 0.67, "other_bonds_since_the_reactants": "O127–Ru133 formed, and Ru55–O92 and Ru88–O127 parted"}, {"state": "the settled product", "bonded_neighbours_Å": {"Ru76": "O122 1.88, O104 1.96, O101 1.99, O95 2.11, Ru65 2.66, Ru64 3.06", "O122": "Ru76 1.88, Ru82 1.88", "Ru133": "O127 1.96, C158 2.10, C157 2.18, C154 2.29, C155 2.36, Ru88 2.59, Ru85 2.87", "C136": "C141 1.39, C137 1.40, C135 1.51", "C137": "H147 1.09, C138 1.39, C136 1.40", "C138": "H148 1.08, C137 1.39, C139 1.40", "C139": "H149 1.09, C140 1.39, C138 1.40", "C140": "H150 1.08, C139 1.39, C141 1.39", "C141": "H151 1.08, C136 1.39, C140 1.39"}, "bader_charges_e": {"Ru76": 1.17, "O122": -0.83, "Ru133": 0.77, "C136": -0.01, "C137": -0.01, "C138": -0.03, "C139": -0.05, "C140": -0.02, "C141": -0.02}, "moments_muB": {"cell": -2.66, "Ru76": -0.41, "O122": -0.2, "Ru133": -0.42, "C136": 0.0, "C137": 0.0, "C138": 0.0, "C139": 0.0, "C140": 0.0, "C141": 0.0}, "work_function_eV": 4.6, "dipole_e_Å": 0.59}], "notes_on_the_results": {"doubts": ["At the saddle none of the step's own bonds is clearly forming or breaking: each is either well beyond a bond's length or little changed by the unstable mode, in which H165 moves most. So it's either a very loose saddle or that of another motion on the way, such as a group's turning. Values that rest on it are this path's, and a better path may lie lower.", "The program warned of the electronic state or energy of the settled product (changed order)."]}}], "other_sorts_that_were_searched": [{"sort": "scission of one of its C–H bonds", "equation": "Ru(PhEt)(Et-chd) → C₁₆H₂₁Ru* + H*, by C–H scission", "outcome": "Its path starts from a molecule that has already opened or lost a ligand, so it gives no barrier for the whole molecule."}, {"sort": "addition of the face's O–H to its Et-chd ligand and its Ru", "equation": "O–H* + Ru(PhEt)(Et-chd) → O–Ru(PhEt)(Et-chd·H)*", "outcome": "Its path starts from a molecule that has already opened or lost a ligand, so it gives no barrier for the whole molecule."}, {"sort": "addition of the face's O–H to its PhEt ligand and its Ru", "equation": "O–H* + Ru(PhEt)(Et-chd) → O–Ru(Et-chd)(PhEt·H)*", "outcome": "The potential ranked it behind those above, so DFT didn't follow it."}], "rates": {"about": "Rates are by transition-state theory, from each named method's energies on r²SCAN+rVV10's structures, with a value for each temperature. The spread is the range of the methods' logarithms. rev-vdW-DF2 and optB88-vdW are close kin, so their agreement shows little. Gases are ideal, with their translation, rigid rotation, symmetry number and spin. Calculated vibrations are r²SCAN+rVV10's harmonic ones, of the whole molecule and of the surface's light atoms that it engages. A small imaginary one counts as real, and any under 50 cm⁻¹ is raised to that. Estimated vibrations come from a rule of ours, which turns a gas's rigid motions into soft vibrations and is fitted to calculated ones, so their prefactors are only typical ones. On 919 calculated states, most of them outside that fit, it misses the free energy's thermal part by 12% on average (about 13-fold in a rate at 280 °C), and by far more with bulky ligands, so it's shifted to match a like calculated state where there is one. Every site is taken to cover 0.2 nm², to match the calculated one, to ignore its neighbours and to trap each molecule that strikes it while it's empty. Desorption follows from that by detailed balance. “At once” marks a constant over kT/h, about 10¹³ s⁻¹, where this theory fails and no spread is given. A reaction's rate is how fast an unreacted site is converted for good, if that were its only reaction. A product can fall back until its by-product leaves, or until a further step uses it up, which is assumed to take a second. Only the time that a site spends unreacted is counted, so a rate can exceed that step's. The rate includes the wait for a molecule, so it can't exceed the collisions, and methods that all reach that limit may still differ on the barrier. Tunnelling, other conformers and a weakly bound molecule's free gliding are left out, so the spread isn't the whole error. These are single steps on an ideal face, and not rates of growth.", "celsius": [150, 250, 350, 450], "gas_pressure_Pa": 10, "log10_collisions_with_a_site_per_second": [4.2, 4.1, 4.1, 4.0], "the_whole_molecule": {"vibrations": "calculated", "entropy_of_adsorption_J_per_mol_K_at_250_C_and_1_bar": -208, "desorption": {"log10_prefactor_per_second_at_250_C": 18.8, "arrhenius_activation_energy_eV_at_250_C": {"r²SCAN+rVV10": 1.87, "rev-vdW-DF2": 1.4, "optB88-vdW": 1.91}, "log10_rate_constant_per_second": {"r²SCAN+rVV10": [-3.5, 0.8, 3.7, 5.7], "rev-vdW-DF2": [2.0, 5.2, 7.4, 8.9], "optB88-vdW": [-4.0, 0.3, 3.3, 5.4], "spread": [6.0, 4.9, 4.1, 3.5]}}, "log10_share_of_sites_taken_if_it_did_not_react": {"r²SCAN+rVV10": [0.0, 0.0, -0.1, -1.7], "rev-vdW-DF2": [0.0, -1.2, -3.3, -4.9], "optB88-vdW": [0.0, 0.0, -0.1, -1.4], "spread": [0.0, 1.2, 3.2, 3.5]}}, "reactions": [{"equation": "Ru(PhEt)(Et-chd) → Ru(PhEt)* + Et-chd*", "vibrations": "calculated", "over_its_transition_state_from_the_bound_molecule": {"log10_prefactor_per_second_at_250_C": 11.6, "arrhenius_activation_energy_eV_at_250_C": {"r²SCAN+rVV10": 0.58, "rev-vdW-DF2": 0.7, "optB88-vdW": 0.67}, "log10_rate_constant_per_second": {"r²SCAN+rVV10": [4.7, 6.0, 6.9, 7.6], "rev-vdW-DF2": [3.3, 4.9, 6.0, 6.8], "optB88-vdW": [3.6, 5.2, 6.2, 6.9], "spread": [1.4, 1.1, 0.9, 0.8]}}, "log10_reverse_rate_constant_per_second": {"r²SCAN+rVV10": [-11.6, -7.3, -4.4, -2.2], "rev-vdW-DF2": [-10.1, -6.1, -3.3, -1.4], "optB88-vdW": [-10.7, -6.6, -3.8, -1.7], "spread": [1.5, 1.2, 1.1, 0.8]}, "log10_chance_that_a_colliding_molecule_reacts_before_it_leaves": {"r²SCAN+rVV10": [0.0, 0.0, 0.0, 0.0], "rev-vdW-DF2": [0.0, -0.5, -1.4, -2.2], "optB88-vdW": [0.0, 0.0, 0.0, 0.0], "spread": [0.0, 0.5, 1.4, 2.2]}, "log10_rate_per_site_per_second_if_it_were_the_only_reaction": {"r²SCAN+rVV10": [4.0, 4.1, 4.1, 4.0], "rev-vdW-DF2": [3.2, 3.6, 2.6, 1.8], "optB88-vdW": [3.5, 4.1, 4.1, 4.0], "spread": [0.8, 0.5, 1.5, 2.2]}}, {"equation": "Ru(PhEt)(Et-chd) → Ru(PhEt)* + Et-chd", "vibrations": "calculated", "over_its_transition_state_from_the_bound_molecule": {"log10_prefactor_per_second_at_250_C": 11.6, "log10_rate_constant_per_second": {"r²SCAN+rVV10": [4.7, 6.0, 6.9, 7.5], "rev-vdW-DF2": [3.2, 4.8, 5.9, 6.7], "optB88-vdW": [3.6, 5.1, 6.1, 6.9], "spread": [1.5, 1.2, 1.0, 0.8]}}, "log10_rate_per_site_per_second_if_it_were_the_only_reaction": {"r²SCAN+rVV10": [4.0, 4.1, 4.1, 4.0], "rev-vdW-DF2": [3.2, 3.5, 2.6, 1.8], "optB88-vdW": [3.5, 4.1, 4.1, 4.0], "spread": [0.8, 0.6, 1.5, 2.2]}}, {"equation": "Ru(PhEt)(Et-chd) → Ru(Et-chd)* + PhEt*", "note": "By r²SCAN+rVV10 at 150 °C its product mostly falls back, so its rate rests on the assumed further step, and would be higher if that is quicker.", "vibrations": "calculated and estimated", "over_its_transition_state_from_the_bound_molecule": {"log10_prefactor_per_second_at_250_C": 13.9, "log10_rate_constant_per_second": {"r²SCAN+rVV10": [6.0, 7.5, 8.5, 9.3], "rev-vdW-DF2": [4.1, 6.0, 7.3, 8.2], "optB88-vdW": [5.6, 7.2, 8.3, 9.0], "spread": [1.9, 1.5, 1.2, 1.1]}}, "log10_rate_per_site_per_second_if_it_were_the_only_reaction": {"rev-vdW-DF2": [2.6, 1.1, -1.3, -3.0], "optB88-vdW": [3.4, 2.9, 2.5, 1.0]}}]}, "notes_on_the_results": {"doubts": ["This is one patch of 1.6 nm², whose sites differ from each other and from other patches', and it has many forms of much the same energy. Its thickness and oxygen content were set, and not calculated. In r²SCAN+rVV10 some of its Ru have weak moments, which weren't checked against a measurement.", "The face has rearranged under the bound molecule, in that 2 of its Ru–O bonds parted. The binding includes that, and no barrier to it was searched for.", "The lowest pose, at -2.21 eV in r²SCAN+rVV10, has one of the molecule's own bonds open. It isn't taken as the bound molecule, as a reaction's path opens such a bond on its way. That can be easy, and a molecule that settles in that pose is held more firmly, and may face higher barriers, than is given."]}, "run_times": ["placing of the adsorbate's starts, by geometry alone: 10 s on 4 vCPUs (Intel Xeon).", "relaxations with a learned potential, and not DFT, 2 runs (171 atoms): 2 to 62 s each on one shared H100.", "anneals by molecular dynamics, and relaxations with a learned potential, and not DFT, 6 runs (151 to 171 atoms): 21 to 82 s each on one shared H100.", "search for poses with the learned potential PET-MAD-S 1.6.0 and D3 (171 atoms): 2,601 s on 16 vCPUs (Intel Xeon).", "search for poses with the learned potential PET-OMat-S 1.0.0 and D3 (171 atoms): 1,638 s on 16 vCPUs (Intel Xeon).", "a run of the DFT code that needed more memory, 144 runs (132 to 171 atoms): 941 to 8,911 s each on 16 vCPUs (AMD EPYC, Intel Xeon).", "r²SCAN+rVV10 relaxation, with the learned potential PET-MAD choosing the steps, 16 runs (132 to 171 atoms): 566 to 5,885 s each on 32 vCPUs (AMD EPYC, Intel Xeon).", "r²SCAN+rVV10 single point, with a search for lower electronic states, 42 runs (132 to 171 atoms): 721 to 6,575 s each on 16 vCPUs (AMD EPYC, Intel Xeon).", "r²SCAN+rVV10 relaxation of a molecule in the DFT code, with the learned potential PET-MAD choosing the steps (39 atoms): 83 s on 16 vCPUs (AMD EPYC).", "r²SCAN+rVV10 single point of a molecule in the DFT code, with a search for lower electronic states (39 atoms): 59 s on 16 vCPUs (AMD EPYC).", "r²SCAN+rVV10 relaxation, with the learned potential PET-MAD choosing the steps, 7 runs (132 to 171 atoms): 78 to 224 s each on one H100.", "search for the step's paths with the learned potential PET-MAD and D3(BJ), 6 runs (171 atoms): 4,136 to 8,671 s each on 32 vCPUs (AMD EPYC, Intel Xeon).", "r²SCAN+rVV10 search for saddles and their ends in the DFT code, with the learned potential PET-MAD choosing the steps, 19 runs (171 atoms): 5,342 to 35,738 s each on 32 vCPUs (AMD EPYC, Intel Xeon).", "r²SCAN+rVV10 relaxation of a molecule in the DFT code, with the learned potential PET-MAD choosing the steps (20 atoms): 42 s on 8 vCPUs (Intel Xeon).", "r²SCAN+rVV10 single point of a molecule in the DFT code, with a search for lower electronic states (20 atoms): 84 s on 8 vCPUs (Intel Xeon).", "rev-vdW-DF2 single point of a molecule in the DFT code, with a search for lower electronic states (39 atoms): 35 s on 16 vCPUs (AMD EPYC).", "optB88-vdW single point of a molecule in the DFT code, with a search for lower electronic states (39 atoms): 29 s on 16 vCPUs (AMD EPYC).", "RPBE single point of a molecule in the DFT code, with a search for lower electronic states (39 atoms): 14 s on 16 vCPUs (AMD EPYC).", "rev-vdW-DF2 single point of a molecule in the DFT code, with a search for lower electronic states (20 atoms): 59 s on 8 vCPUs (Intel Xeon).", "optB88-vdW single point of a molecule in the DFT code, with a search for lower electronic states (20 atoms): 57 s on 8 vCPUs (Intel Xeon).", "RPBE single point of a molecule in the DFT code, with a search for lower electronic states (20 atoms): 34 s on 8 vCPUs (Intel Xeon).", "rev-vdW-DF2 single point, with a search for lower electronic states, 7 runs (132 to 171 atoms): 565 to 2,478 s each on 16 vCPUs (AMD EPYC, Intel Xeon).", "optB88-vdW single point, with a search for lower electronic states, 7 runs (132 to 171 atoms): 651 to 2,581 s each on 16 vCPUs (AMD EPYC, Intel Xeon).", "RPBE single point, with a search for lower electronic states, 7 runs (132 to 171 atoms): 518 to 1,178 s each on 16 vCPUs (AMD EPYC, Intel Xeon).", "rev-vdW-DF2 single points on 6 structures in the DFT code, with a search for lower electronic states (171 atoms): 18,924 s on 16 vCPUs (Intel Xeon).", "optB88-vdW single points on 6 structures in the DFT code, with a search for lower electronic states (171 atoms): 8,216 s on 16 vCPUs (Intel Xeon).", "RPBE single points on 6 structures in the DFT code, with a search for lower electronic states (171 atoms): 15,734 s on 16 vCPUs (Intel Xeon).", "rev-vdW-DF2 single points on 5 structures in the DFT code, with a search for lower electronic states (171 atoms): 4,914 s on 16 vCPUs (AMD EPYC).", "optB88-vdW single points on 5 structures in the DFT code, with a search for lower electronic states (171 atoms): 8,932 s on 16 vCPUs (Intel Xeon).", "RPBE single points on 5 structures in the DFT code, with a search for lower electronic states (171 atoms): 4,723 s on 16 vCPUs (AMD EPYC).", "rev-vdW-DF2 single points on 3 structures in the DFT code, with a search for lower electronic states, 2 runs (171 atoms): 2,414 to 10,391 s each on 16 vCPUs (AMD EPYC, Intel Xeon).", "optB88-vdW single points on 3 structures in the DFT code, with a search for lower electronic states, 2 runs (171 atoms): 3,859 to 4,356 s each on 16 vCPUs (AMD EPYC, Intel Xeon).", "RPBE single points on 3 structures in the DFT code, with a search for lower electronic states, 2 runs (171 atoms): 2,864 to 4,174 s each on 16 vCPUs (AMD EPYC, Intel Xeon).", "rev-vdW-DF2 single points on 4 structures in the DFT code, with a search for lower electronic states (171 atoms): 6,130 s on 16 vCPUs (AMD EPYC).", "optB88-vdW single points on 4 structures in the DFT code, with a search for lower electronic states (171 atoms): 6,166 s on 16 vCPUs (AMD EPYC).", "RPBE single points on 4 structures in the DFT code, with a search for lower electronic states (171 atoms): 2,978 s on 16 vCPUs (AMD EPYC).", "r²SCAN+rVV10 force constants by finite differences in the DFT code, 109 runs (132 to 171 atoms): 1,063 to 5,109 s each on 32 vCPUs (AMD EPYC, Intel Xeon).", "r²SCAN+rVV10 force constants by finite differences in the DFT code (39 atoms): 2,042 s on 16 vCPUs (AMD EPYC).", "r²SCAN+rVV10 force constants by finite differences in the DFT code (20 atoms): 803 s on 8 vCPUs (AMD EPYC)."]}